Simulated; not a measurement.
{"formula": "CsHgF3", "space_group": "Pm-3m", "property": "orbital make-up of the electronic states", "method": {"name": "r²SCAN, with Löwdin's projections of the states", "program": "our DFT code", "known_error": "In our tests on 61 crystals, our DFT code and VASP agreed within 0.05 eV on a centre and 1 point on a share nine times in ten, but another choice of orbitals often changes a share by 10 to 60% of itself, and typically moves a centre by 0.1 eV, or by 0.3 for an early metal's d and 0.7 for a metal's p."}, "notes": ["Our DFT code projects the states on free atoms' orbitals, made orthogonal by Löwdin's method, and our own script averages over energy, so counts and shares are approximate.", "A shell's centre is the mean energy of the middle 80% of its filled states, over all its element's atoms, and its marks are the means around their 10% and 90% points. Its count includes its share of the bonds, so a formally empty shell has one too.", "What a shell has below the lowest energy that is counted, as in the 2s bands of N, O and F, is left out, so its count can be short.", "Energies are from the valence-band top, and states are counted down to −12 eV, or −17 for Cs 5p and Hg 5d. A shell may have gaps between its marks, so its centre is a mean and needn't be a level. Weight in a distant band can pull a mark far out, and the centre too.", "The shares of the highest filled and the lowest empty state are means over any states that are degenerate with them. Those within 0.3 eV can differ, since a flatter band nearby can outweigh that state.", "The empty d shell of Cs isn't projected on, so the other atoms' shares take in part of that weight.", "These states are calculated without spin–orbit coupling, which would split Cs 5p and Hg 5d.", "The remaining notes are on the crystal's structure and ground state.", "The gap of a halide in r²SCAN is typically 25 to 35% too narrow, by our tests.", "With spin–orbit coupling a gap in r²SCAN is usually too narrow, so it needn't be nearer the real one than the gap without."], "caution": "Some of these results are doubtful; see the notes after them.", "values": {"filled_shells": {"Cs 5p": {"electrons_per_atom": 6.0, "centre_eV": -6.2, "lower_mark_eV": -6.5, "upper_mark_eV": -5.0}, "Hg 5d": {"electrons_per_atom": 9.9, "centre_eV": -4.44, "lower_mark_eV": -6.0, "upper_mark_eV": -1.7}, "F 2p": {"electrons_per_atom": 5.8, "centre_eV": -2.72, "lower_mark_eV": -5.4, "upper_mark_eV": -1.7}}, "shares_within_0.3_eV_of_the_valence_band_top_percent": {"F 2p": 63, "Hg 5d": 36, "the rest": 1}, "shares_within_0.3_eV_of_the_conduction_band_bottom_percent": {"F 2p": 3, "the rest": 96}, "shares_of_the_highest_filled_state_percent": {"F 2p": 63, "Hg 5d": 36}, "shares_of_the_lowest_empty_state_percent": {"the rest": 100}}, "structure": {"cell": {"a": 4.586}, "sites": [["Cs", "1a", 0, 0, 0], ["Hg", "1b", 0.5, 0.5, 0.5], ["F", "3c", 0, 0.5, 0.5]], "relaxed_in": "r²SCAN", "starting_structure": "a calculated one from the Alexandria database"}, "ground_state": {"method": "r²SCAN", "program": "our DFT code", "energy_above_hull_meV_per_atom": 0, "magnetic_order": "none"}, "notes_on_the_results": {"notes": ["The highest energy at which Cs 5p holds most of the states is −6.01 eV, with no empty range between that and the next filled states.", "The rest of the states lies in shells that aren't named, such as most elements' outer s, or in no orbital, as between the atoms. At the conduction-band bottom it is so large that the named shells are a poor description. Most metals' empty p shells aren't projected on, so their neighbours' counts and shares take in part of that weight.", "The remaining notes are on the crystal's structure and ground state.", "The crystal's relaxation began in space group R-3c with 10 atoms in the primitive cell, and ended within 0.03 Å of the higher symmetry of space group Pm-3m."]}, "run_times": {"this_property": ["Our DFT code, r²SCAN single point with density of states (5 atoms, 6×6×6 k-mesh, 12×12×12 k-mesh for the density of states): 13 s on 4 vCPUs (Intel Xeon)."]}}